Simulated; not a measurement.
{"material": "amorphous Ti₃₉Al₃₀W₂₅Ta₆", "nominal_atomic_percent": {"Al": 30.0, "Ta": 6.0, "Ti": 39.0, "W": 25.0}, "how_its_cells_were_made": "The learned potential PET-MAD-S 1.6 cooled 6 melts of about 100 atoms (starting temperature 2500 to 2800 K) at 27 to 250 K/ps, with its pressure corrected to DFT's, to 45% of their starting temperature, and then to 300 K in a few ps. VASP, in r²SCAN at one k-point, without spin, then relaxed each glass's atoms and volume at 0 K. So fast a quench leaves more disorder than a real glass has, and the composition may really crystallise or unmix.", "cell": "Number 5 of 6. One cell's values scatter about the glass's.", "atoms_in_the_cell": {"Al": 30, "Ta": 6, "Ti": 39, "W": 25}, "structure": {"method": "A learned potential's quench, relaxed in r²SCAN by VASP.", "cubic_cell_side_angstrom": 11.827, "positions_angstrom": {"Al": [[8.45, 6.32, 11.16], [8.99, 0.6, 7.12], [2.73, 4.12, 7.47], [4.66, 2.5, 0.45], [7.57, 3.23, 6.76], [4.77, 3.99, 2.63], [7.53, 5.92, 6.69], [4.61, 1.03, 9.9], [0.44, 11.71, 10.48], [2.84, 6.72, 6.86], [11.32, 3.29, 0.81], [8.38, 9.33, 10.34], [2.43, 5.38, 3.42], [3.19, 9.39, 6.24], [8.89, 8.34, 1.13], [10.27, 9.97, 7.17], [8.34, 10.85, 5.18], [7.68, 9.24, 3.31], [1.16, 2.02, 6.06], [2.44, 11.56, 1.34], [10.98, 7.38, 11.27], [1.02, 10.72, 5.47], [3.77, 8.79, 0.03], [11.58, 6.15, 3.65], [9.75, 11.47, 9.53], [8.1, 8.32, 5.99], [9.08, 7.06, 3.67], [1.85, 10.87, 8.02], [0.13, 3.45, 8.15], [1.45, 4.18, 10.42]], "Ta": [[4.65, 10.96, 7.86], [5.02, 11.43, 0.41], [8.22, 1.65, 4.57], [0.15, 3.42, 3.64], [10.44, 10.26, 0.18], [7.11, 1.81, 1.81]], "Ti": [[3.05, 8.63, 9.09], [9.35, 1.1, 0.01], [0.46, 6.22, 8.53], [5.39, 7.97, 7.15], [6.92, 7.34, 9.18], [7.43, 4.22, 3.21], [3.11, 3.02, 4.69], [6.34, 6.98, 4.32], [2.16, 2.89, 1.87], [10.79, 0.48, 4.69], [3.73, 0.46, 5.61], [5.27, 9.15, 2.36], [9.7, 7.47, 8.63], [3.33, 10.33, 3.64], [9.89, 5.48, 1.59], [11.66, 0.7, 1.45], [2.28, 1.74, 11.36], [0.64, 8.4, 7.06], [4.96, 2.4, 7.58], [11.41, 8.18, 1.96], [0.05, 9.28, 9.5], [10.59, 4.8, 10.32], [1.37, 8.2, 4.45], [7.44, 10.03, 7.86], [1.87, 6.92, 10.97], [9.52, 4.68, 4.82], [0.59, 5.11, 5.96], [1.64, 0.81, 3.66], [6.03, 4.92, 11.73], [6.39, 8.11, 0.04], [7.55, 4.56, 9.25], [4.54, 5.12, 5.26], [2.25, 1.65, 8.77], [7.52, 10.88, 0.72], [6.84, 2.23, 10.73], [10.55, 9.26, 4.52], [9.38, 11.33, 2.59], [11.52, 0.73, 7.8], [5.16, 5.29, 8.01]], "W": [[8.58, 3.68, 0.13], [2.92, 10.97, 10.49], [0.51, 10.34, 2.82], [7.12, 0.29, 9.15], [9.84, 4.88, 7.56], [4.2, 1.17, 2.75], [5.58, 9.78, 10.01], [6.47, 0.5, 6.43], [10.36, 2.66, 6.11], [10.48, 6.96, 6.03], [6.23, 11.61, 3.52], [0.83, 5.49, 1.18], [5.73, 9.78, 5.32], [9.66, 2.49, 2.63], [4.67, 6.7, 1.78], [3.27, 4.92, 0.46], [4.14, 3.7, 9.91], [4.58, 6.75, 10.22], [5.66, 2.46, 4.66], [3.91, 7.63, 4.37], [1.19, 9.57, 0.1], [2.14, 7.62, 1.91], [9.29, 2.49, 9.0], [11.39, 2.18, 10.34], [7.24, 6.39, 1.82]]}}, "density": {"method": "The volume that VASP's r²SCAN gave after the learned potential's quench.", "known_error": "Against 31 measured amorphous metals it was 3% high on average, and its root-mean-square error in a change was 9%.", "g_per_cm3": 8.39}, "resistivity": {"method": "Calculated by the Kubo–Greenwood formula, in r²SCAN without spin, by our plane-wave PAW DFT code, at 500 eV on a shifted 3×3×3 mesh. The formula's delta function is broadened to a half-width of 0.1 eV at 1/e of its height. The conductivity is averaged over the axes. The structure is VASP's relaxed one, with no thermal motion, so the temperature enters only by the Fermi function. Spin–orbit coupling, localisation beyond the cell, and a real sample's impurities, voids and surfaces are left out.", "known_error": "It narrowly missed our bar on 93 measured amorphous metals with under 40% of Mn, Fe and Co. It was about 10% low on average, and the root-mean-square error of the logarithm was 26% (32% among films), against 53% for one constant. By a split made afterwards, the 71 that are based on transition metals give 21% against 28%, with 83% of clearly different pairs in the right order, where our bar is 85%. All ten that measure over 300 µΩ cm came out at 0.4 to 0.7 of that. Only one of the 93 held nitrogen, and none was a boride or phosphide of an early transition metal.", "cautions": ["Some of these results are doubtful; see the notes after them."], "at_300_k_microohm_cm": 181.0, "at_other_broadenings_microohm_cm": {"0.05 eV": 191.0, "0.2 eV": 175.0, "0.4 eV": 171.0}, "notes_on_the_results": {"cautions": ["In this cell, Bragg reflections are stronger than in most of our glasses, and such partial order can lower the resistivity.", "Among the checked alloys that were calculated at 100 to 200 µΩ cm, one constant did as well as this method (22%), so a small difference from another such alloy may not be real."]}}, "density_of_states": {"method": "Our sums over the same levels, in r²SCAN without spin, by our plane-wave PAW DFT code, each broadened by exp(−x²/s²) with s = 0.15 eV, and counting both spins.", "known_error": "It wasn't checked against measurements. A measured Sommerfeld coefficient is larger than the bare one, by the electrons' coupling to vibrations and spins.", "at_the_fermi_level_per_ev_and_atom": 0.81}, "run_times": ["r²SCAN ground state and Kubo–Greenwood sums in our DFT code (100 atoms): 214 s on 16 vCPUs (AMD EPYC)."]}